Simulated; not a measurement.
{"formula": "Pd3Ag2As2", "space_group": "C2/m", "property": "electric field gradients and quadrupole couplings", "method": {"name": "r²SCAN", "program": "dft", "known_error": "In our tests on 74 crystals, 83 quadrupole couplings of various elements lay typically 10% from the measured ones, and within 25% four times in five, though small ones can be far off."}, "notes": ["The gradients are for atoms at rest. Vzz is the tensor's principal value of largest size. A coupling is the size of eQVzz/h, for the isotope's tabulated quadrupole moment Q (Stone, IAEA, INDC(NDS)-0833, 2021). A site's number counts its element's sites in the structure's order."], "caution": "Some of these results are doubtful; see the notes after them.", "structure": {"cell": {"a": 11.727, "b": 3.169, "c": 7.022, "beta": 114.47}, "sites": [["Pd", "2a", 0, 0, 0], ["Pd", "4i", 0.1349, 0, 0.4421], ["Ag", "4i", 0.4129, 0, 0.2643], ["As", "4i", 0.3165, 0, 0.7965]], "relaxed_in": "r²SCAN", "starting_structure": "a calculated one from the Alexandria database"}, "values": {"sites": {"Pd1": {"Vzz_1e21_V_per_m2": null}, "Pd2": {"Vzz_1e21_V_per_m2": null}, "Ag": {"Vzz_1e21_V_per_m2": 2.61, "asymmetry": 0.59}, "As": {"Vzz_1e21_V_per_m2": 6.35, "asymmetry": 0.56, "Vzz_axis": "along b", "isotope": "75As", "quadrupole_coupling_size_MHz": 47.8, "highest_NQR_line_MHz": 25.1}}}, "ground_state": {"method": "r²SCAN", "program": "dft", "energy_above_hull_meV_per_atom": 66, "magnetic_order": "none"}, "notes_on_the_results": {"notes": ["In 10²¹ V/m², Vzz comes out as −5.64 (asymmetry 0.26) at Pd1 and −2.94 (asymmetry 0.35) at Pd2. That isn't given as a value, since it's what is left of large parts that cancel, on which our codes have disagreed.", "By Löwdin's projections, As's p orbital along the axis of Vzz holds 1.08 electrons, and the two across it 1.23 each on average. These counts move charge from anions to cations, so they compare only between sites with like neighbours, and to about 0.03 electron. In our tests an imbalance of under 0.2 electron followed the gradient poorly.", "At Ag, a coarser mesh of k-points may change the gradient by up to a quarter, or by 0.04 × 10²¹ V/m² where it is small."]}, "run_times": {"this_property": ["r²SCAN single point with electric field gradients, 2 runs (7 atoms): 18 s (1,620 k-points) and 51 s (3,456 k-points) on 16 vCPUs (AMD EPYC).", "r²SCAN single point (7 atoms, 756 k-points): 18 s on 16 vCPUs (AMD EPYC).", "Together these used 23 vCPU-minutes."]}}